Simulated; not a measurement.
{"formula": "TiRuRhAl", "space_group": "F-43m", "property": "band gap under pressure", "method": {"name": "r²SCAN, from cells of slightly less and more volume with the shape and atoms relaxed, at 0 K", "program": "dft", "known_error": "In our tests of r²SCAN on nine mostly stiff crystals without moments, the gap's dE/d ln V was on average 1.0 eV from the measured one and its dE/dP 7 meV per GPa, though a soft crystal's error per GPa can be many times that."}, "notes": ["The remaining notes are on the crystal's structure and ground state.", "In an intermetallic compound, boride, carbide or silicide of a transition metal, the gap in r²SCAN can be too wide as well as too narrow."], "caution": "Some of these results are doubtful; see the notes after them.", "structure": {"cell": {"a": 6.048}, "sites": [["Ti", "4a", 0, 0, 0], ["Ru", "4c", 0.25, 0.25, 0.25], ["Rh", "4d", 0.75, 0.75, 0.75], ["Al", "4b", 0.5, 0.5, 0.5]], "relaxed_in": "r²SCAN", "starting_structure": "a calculated one from the Alexandria database"}, "values": {"gap_slope_with_pressure_meV_per_GPa": 2.9, "gap_slope_with_log_volume_eV": -0.65, "least_direct_gap_slope_with_log_volume_eV": -0.85, "hydrostatic_bulk_modulus_GPa": 226}, "ground_state": {"method": "r²SCAN", "program": "dft", "energy_above_hull_meV_per_atom": 0, "band_gap_eV": 0.08, "magnetic_order": "none"}, "notes_on_the_results": {"notes": ["With 1% less and more volume (steps of 0.01 in ln V), and the shape and atoms relaxed, the pressure changes by +2.31 and −2.21 GPa, which is a bulk modulus of 226 GPa.", "The r²SCAN gap changes by +7 meV when squeezed and by −7 meV when stretched, so dE/d ln V is −0.65 eV and dE/dP is 2.9 meV per GPa.", "The least direct gap changes by +9 meV when squeezed and by −8 meV when stretched, so its dE/d ln V is −0.85 eV and its dE/dP is 3.7 meV per GPa.", "A slope of under 1 eV in the volume is within the method's error, so even its sign is unsure."]}, "run_times": {"this_property": ["r²SCAN relaxation in a fixed cell, 3 runs (4 atoms, 16×16×16 k-mesh, 1 step): 10 to 14 s each on 4 vCPUs (AMD EPYC), summing to 38 s.", "r²SCAN single point with band energies, 2 runs (4 atoms, 9×9×9 k-mesh): 8 s (bands at 145 k-points) and 9 s (bands at 133 k-points) on 4 vCPUs (AMD EPYC).", "Together these used 3.7 vCPU-minutes."]}}